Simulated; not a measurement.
{"formula": "Cs2MnSnTe4", "space_group": "Fddd", "property": "orbital make-up of the electronic states", "method": {"name": "r²SCAN+rVV10, with Löwdin's projections of the states", "program": "our DFT code", "known_error": "In our tests on 61 crystals, our DFT code and VASP agreed within 0.05 eV on a centre and 1 point on a share nine times in ten, but another choice of orbitals often changes a share by 10 to 60% of itself, and typically moves a centre by 0.1 eV, or by 0.3 for an early metal's d and 0.7 for a metal's p."}, "notes": ["Our DFT code projects the states on free atoms' orbitals, made orthogonal by Löwdin's method, and our own script averages over energy, so counts and shares are approximate.", "A shell's centre is the mean energy of the middle 80% of its filled states, over all its element's atoms, and its marks are the means around their 10% and 90% points. Its count includes its share of the bonds, so a formally empty shell has one too.", "Energies are from the valence-band top, and states are counted down to −12 eV, or −17 for Cs 5p, Sn 5s, Sn 5p, Te 5s and Te 5p. A shell may have gaps between its marks, so its centre is a mean and needn't be a level. Weight in a distant band can pull a mark far out, and the centre too.", "The shares of the highest filled and the lowest empty state are means over any states that are degenerate with them. Those within 0.3 eV can differ, since a flatter band nearby can outweigh that state.", "The rest of the states lies in shells that aren't named, such as most elements' outer s, or in no orbital, as between the atoms. Most metals' empty p shells aren't projected on, so their neighbours' counts and shares take in part of that weight.", "The empty d shell of Cs isn't projected on, so the other atoms' shares take in part of that weight.", "These states are calculated without spin–orbit coupling, which would split Cs 5p, Sn 5p and Te 5p.", "The remaining notes are on the crystal's structure and ground state.", "Without a U, the gap in r²SCAN+rVV10 of a compound with moments on an open d shell can be several times too narrow.", "r²SCAN+rVV10 can choose the wrong magnetic order, or give one to a crystal that really has none."], "structure": {"origin_choice": 2, "cell": {"a": 6.768, "b": 14.936, "c": 25.973}, "sites": [["Cs", "16g", 0.125, 0.125, 0.4403], ["Mn", "8a", 0.125, 0.125, 0.125], ["Sn", "8b", 0.125, 0.125, 0.625], ["Te", "32h", 0.1241, 0.2751, 0.9363]], "relaxed_in": "r²SCAN+rVV10", "starting_structure": "a measured one from the Crystallography Open Database"}, "values": {"filled_shells": {"Cs 5p": {"electrons_per_atom": 6.0, "centre_eV": -8.48, "lower_mark_eV": -8.6, "upper_mark_eV": -8.4}, "Mn 3d": {"electrons_per_atom": 5.4, "centre_eV": -2.83, "lower_mark_eV": -3.4, "upper_mark_eV": -0.9}, "Sn 5s": {"electrons_per_atom": 1.4, "centre_eV": -7.81, "lower_mark_eV": -11.5, "upper_mark_eV": -5.8}, "Sn 5p": {"electrons_per_atom": 2.4, "centre_eV": null, "lower_mark_eV": null, "upper_mark_eV": -1.8}, "Te 5s": {"electrons_per_atom": 1.8, "centre_eV": -10.33, "lower_mark_eV": -11.4, "upper_mark_eV": -6.7}, "Te 5p": {"electrons_per_atom": 4.7, "centre_eV": -1.65, "lower_mark_eV": -3.8, "upper_mark_eV": -0.4}}, "shares_within_0.3_eV_of_the_valence_band_top_percent": {"Te 5p": 85, "Mn 3d": 10, "Sn 5p": 1, "the rest": 3}, "shares_within_0.3_eV_of_the_conduction_band_bottom_percent": {"Te 5p": 56, "Sn 5s": 29, "Mn 3d": 3, "Te 5s": 3, "Sn 5p": 2, "the rest": 7}, "shares_of_the_highest_filled_state_percent": {"Te 5p": 85, "Mn 3d": 12, "the rest": 3}, "shares_of_the_lowest_empty_state_percent": {"Te 5p": 57, "Sn 5s": 30, "Te 5s": 4, "Mn 3d": 2, "the rest": 7}}, "ground_state": {"method": "r²SCAN+rVV10", "program": "our DFT code", "energy_above_hull_meV_per_atom": 4, "magnetic_order": "antiferromagnetic"}, "notes_on_the_results": {"notes": ["Part of Sn 5p lies far down, among the s bands, which pull its lower mark down to −10.5 eV, and can pull its centre too, which comes out at −4.29 eV, so neither is given as a value.", "The highest energy at which Cs 5p holds most of the states is −8.30 eV, and the next band begins 1.55 eV above that."]}, "run_times": {"this_property": ["Our DFT code, r²SCAN+rVV10 single point with density of states (32 atoms, 36 k-points, 175-point k-mesh for the density of states, spin-polarised): 8.4 min on 16 vCPUs (AMD EPYC)."]}}